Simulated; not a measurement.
{"material": "amorphous Mg₀.₉Y₀.₁O₁.₀₅ on GaN", "family": "amorphous insulators on GaN and silicon carbide", "design": {"channel": "GaN", "host": "Mg", "guest": "Y", "share": 0.1, "nitrogen": 0}, "what": "one cell of amorphous Mg₀.₉Y₀.₁O₁.₀₅", "formula": "Mg56Y6O65", "method": "Quenched from the melt with the learned potential PET-MAD, which also gave the vibrations, and relaxed with its cell in r²SCAN (our DFT code). The gap with vibrations is from one snapshot, so its difference from the gap at rest is noisy. A gap is at Γ. It passes over one filled level for every 20 anions, and up to as many empty ones that are spread over fewer than ten atoms. The optical permittivity is from r²SCAN in VASP.", "check_against_measurements": {"summary": "Barriers for holes were compared with 18 photoemission values from three groups, mostly of simple oxides on GaN. A change of insulator within one group's values was 0.63 eV off, against 1.03 eV for predicting no change, but among the metal oxides alone it was hardly better than predicting no change. Barriers for electrons failed the same check (1.6 eV off, no better than no change), and oxynitrides, the interface's own dipole and the other properties are unchecked.", "properties": {"barrier for holes": {"bar": "missed, with an error in a change of 0.63 eV, where 0.5 was allowed and predicting no change gives 1.03", "least_change_taken_as_resolved": "0.65 eV"}}, "failed": {"barrier for electrons": "an error in a change of 1.63 eV, against a bar of 0.50 and 1.60 for predicting no change"}}, "known_limit": "Against 12 measured cases on GaN and SiC, ten of this method's conduction edges were within about 0.8 eV, as often high as low. MgO's was about 3 eV too low, and that of an oxide of Al and Ti 1.5 eV too high. So a change in the barrier for electrons between insulators was no better than predicting none.", "caveats": ["By our own rule, a cell is partly crystallised if its cations' strongest Bragg peak is over half a perfect crystal's. Glassy ones have 0.15 to 0.4 of it, and some lie between.", "The hybrid's gaps of these glasses can miss those of real films by about 2 eV either way. Silica's is 9.9 eV against a measured 8.9 (Afanas'ev and Stesmans, 2000), and MgO's barriers on GaN are 2.3 eV for holes and 0.1 for electrons, against a measured 1.2 and 2.8 (Supardan and colleagues, 2019)."], "quench_ps": 13.8, "partly_crystallised": false, "density_g_cm3": 3.156, "optical_permittivity_zz": 2.99, "gap_ev": {"r2scan": 3.314, "hse06": 4.265, "dielectric_dependent_pbe0": 5.773, "dielectric_dependent_pbe0_with_vibrations": 5.543}, "cations": {"Mg": {"anions_around": 4.518, "median_bond_angstrom": 2.024}, "Y": {"anions_around": 6.0, "median_bond_angstrom": 2.258}}, "largest_force_left_ev_angstrom": 0.024, "structure_from_learned_potential": {"lattice_angstrom": [[11.565, 0.0, 0.0], [0.0, 11.565, 0.0], [0.0, 0.0, 11.565]], "sites_fractional": [["O", 0.4211, 0.2547, 0.5846], ["O", 0.2457, 0.794, 0.6083], ["Mg", 0.0766, 0.2318, 0.7769], ["O", 0.2574, 0.3775, 0.9932], ["O", 0.8836, 0.5509, 0.311], ["Mg", 0.0181, 0.3268, 0.4161], ["O", 0.1817, 0.1435, 0.1137], ["Mg", 0.8217, 0.6955, 0.3935], ["O", 0.4138, 0.9511, 0.9727], ["Mg", 0.9163, 0.8813, 0.0363], ["O", 0.3845, 0.9977, 0.2199], ["Mg", 0.5005, 0.1026, 0.9583], ["O", 0.7196, 0.358, 0.9306], ["Mg", 0.5685, 0.7403, 0.3487], ["O", 0.1759, 0.9218, 0.3651], ["Mg", 0.9341, 0.422, 0.2016], ["O", 0.3286, 0.296, 0.2474], ["Mg", 0.1761, 0.93, 0.6956], ["Mg", 0.7566, 0.5897, 0.7147], ["O", 0.8134, 0.4184, 0.7168], ["Mg", 0.6711, 0.3015, 0.0778], ["Mg", 0.4057, 0.4163, 0.6223], ["Mg", 0.7302, 0.002, 0.0033], ["Mg", 0.7598, 0.9349, 0.2852], ["O", 0.7839, 0.344, 0.2045], ["Y", 0.4303, 0.8594, 0.6365], ["Mg", 0.0984, 0.3752, 0.0338], ["Mg", 0.3441, 0.6189, 0.5028], ["O", 0.6331, 0.9552, 0.1485], ["Mg", 0.3209, 0.2335, 0.069], ["Mg", 0.2288, 0.6865, 0.7474], ["O", 0.6547, 0.7449, 0.674], ["O", 0.3736, 0.4493, 0.4421], ["Y", 0.0266, 0.8634, 0.2579], ["O", 0.6305, 0.5701, 0.8305], ["O", 0.4756, 0.7297, 0.4901], ["Y", 0.0042, 0.5913, 0.8799], ["O", 0.8482, 0.8111, 0.1899], ["Mg", 0.689, 0.8756, 0.5774], ["Mg", 0.6767, 0.5168, 0.9818], ["O", 0.7575, 0.6111, 0.0939], ["Mg", 0.4781, 0.3554, 0.1999], ["Mg", 0.9241, 0.6482, 0.1276], ["O", 0.0349, 0.4747, 0.5027], ["Mg", 0.7283, 0.2711, 0.3495], ["Mg", 0.251, 0.9723, 0.1196], ["O", 0.9826, 0.4929, 0.0552], ["O", 0.5443, 0.7435, 0.1846], ["O", 0.8837, 0.6852, 0.7648], ["O", 0.0117, 0.2777, 0.9303], ["O", 0.2189, 0.8519, 0.8471], ["O", 0.4656, 0.086, 0.4233], ["Mg", 0.3137, 0.318, 0.8415], ["Mg", 0.6025, 0.7439, 0.8348], ["Mg", 0.1574, 0.4703, 0.631], ["O", 0.0862, 0.598, 0.7078], ["O", 0.6362, 0.5797, 0.3686], ["O", 0.7288, 0.108, 0.3144], ["O", 0.5815, 0.4599, 0.122], ["Mg", 0.453, 0.5737, 0.8052], ["O", 0.7105, 0.8313, 0.9397], ["Mg", 0.8224, 0.2731, 0.6177], ["O", 0.4439, 0.4051, 0.7937], ["Mg", 0.6952, 0.0649, 0.7364], ["Mg", 0.141, 0.7863, 0.9906], ["Mg", 0.2941, 0.0232, 0.8559], ["O", 0.8477, 0.3168, 0.4587], ["Mg", 0.8909, 0.1142, 0.2644], ["Mg", 0.4669, 0.8828, 0.1242], ["O", 0.1191, 0.0728, 0.8199], ["Mg", 0.4832, 0.6015, 0.1258], ["O", 0.5605, 0.3057, 0.3433], ["O", 0.2196, 0.6413, 0.3897], ["O", 0.5724, 0.4808, 0.5971], ["O", 0.332, 0.5491, 0.1807], ["O", 0.0245, 0.1824, 0.3334], ["O", 0.5775, 0.9835, 0.6382], ["O", 0.8221, 0.9428, 0.6625], ["Mg", 0.5354, 0.133, 0.571], ["O", 0.3207, 0.0199, 0.681], ["Mg", 0.8618, 0.313, 0.8532], ["Mg", 0.8602, 0.4791, 0.4779], ["Mg", 0.279, 0.171, 0.6127], ["Mg", 0.6961, 0.7704, 0.1022], ["O", 0.6536, 0.0998, 0.8949], ["O", 0.8748, 0.0479, 0.1068], ["O", 0.0843, 0.9252, 0.0858], ["Mg", 0.6203, 0.6378, 0.545], ["Mg", 0.3203, 0.0162, 0.3747], ["O", 0.4347, 0.6252, 0.9691], ["Mg", 0.9615, 0.6528, 0.613], ["O", 0.1884, 0.6313, 0.9186], ["O", 0.3133, 0.5548, 0.6593], ["Mg", 0.5453, 0.4493, 0.4325], ["O", 0.67, 0.2111, 0.6493], ["O", 0.9171, 0.1968, 0.7301], ["O", 0.3548, 0.1723, 0.9113], ["Mg", 0.3898, 0.2565, 0.4153], ["Mg", 0.2936, 0.5406, 0.0113], ["O", 0.9874, 0.751, 0.4658], ["Mg", 0.2681, 0.4557, 0.3046], ["O", 0.9211, 0.9748, 0.3682], ["O", 0.2874, 0.7992, 0.0989], ["Mg", 0.0568, 0.5816, 0.3586], ["O", 0.803, 0.615, 0.5465], ["Y", 0.0313, 0.0931, 0.995], ["Mg", 0.1605, 0.785, 0.4689], ["Y", 0.5486, 0.0979, 0.2548], ["Mg", 0.9236, 0.9075, 0.523], ["Mg", 0.1738, 0.224, 0.2677], ["Mg", 0.0852, 0.0596, 0.4381], ["Y", 0.6224, 0.3675, 0.7563], ["Mg", 0.9581, 0.0327, 0.7357], ["O", 0.2011, 0.3114, 0.6998], ["O", 0.0713, 0.6868, 0.219], ["Mg", 0.3607, 0.786, 0.9327], ["Mg", 0.2433, 0.6893, 0.2218], ["O", 0.0533, 0.9889, 0.5928], ["O", 0.0977, 0.3996, 0.2731], ["O", 0.4367, 0.7482, 0.7832], ["Mg", 0.7138, 0.5143, 0.228], ["O", 0.7093, 0.8257, 0.4122], ["O", 0.9051, 0.9698, 0.8898], ["O", 0.9766, 0.736, 0.9873], ["O", 0.5184, 0.2158, 0.101], ["O", 0.2326, 0.1587, 0.4384], ["Mg", 0.8292, 0.8353, 0.8106]]}, "structure_after_r2scan": {"lattice_angstrom": [[11.714, -0.027, -0.143], [-0.027, 11.681, -0.114], [-0.143, -0.114, 11.288]], "sites_fractional": [["O", 0.4193, 0.2611, 0.593], ["O", 0.2497, 0.7945, 0.6024], ["Mg", 0.0825, 0.2342, 0.7927], ["O", 0.2511, 0.3727, 0.9869], ["O", 0.8831, 0.5409, 0.305], ["Mg", 0.0164, 0.3239, 0.401], ["O", 0.1879, 0.1302, 0.1133], ["Mg", 0.8117, 0.6924, 0.3801], ["O", 0.4305, 0.9454, 0.9643], ["Mg", 0.8978, 0.8684, 0.0057], ["O", 0.3855, 0.9948, 0.2293], ["Mg", 0.5017, 0.0987, 0.9584], ["O", 0.7182, 0.3581, 0.9261], ["Mg", 0.5652, 0.7432, 0.3503], ["O", 0.1742, 0.9254, 0.3471], ["Mg", 0.9216, 0.4138, 0.1863], ["O", 0.3332, 0.2942, 0.2439], ["Mg", 0.177, 0.931, 0.6926], ["Mg", 0.7686, 0.595, 0.7205], ["O", 0.8242, 0.4275, 0.7223], ["Mg", 0.6801, 0.2584, 0.0506], ["Mg", 0.408, 0.4246, 0.6195], ["Mg", 0.718, 0.9928, 0.0268], ["Mg", 0.7563, 0.9317, 0.2941], ["O", 0.7762, 0.3312, 0.1923], ["Y", 0.4285, 0.869, 0.6445], ["Mg", 0.1001, 0.3745, 0.0534], ["Mg", 0.3421, 0.6312, 0.5077], ["O", 0.6277, 0.9469, 0.1641], ["Mg", 0.3151, 0.2285, 0.0655], ["Mg", 0.2232, 0.6867, 0.7434], ["O", 0.6785, 0.7612, 0.6852], ["O", 0.3756, 0.4535, 0.4397], ["Y", 0.0086, 0.8586, 0.2434], ["O", 0.6367, 0.5763, 0.8317], ["O", 0.4797, 0.7372, 0.4977], ["Y", 0.0055, 0.5927, 0.8784], ["O", 0.8323, 0.7875, 0.2182], ["Mg", 0.6821, 0.8926, 0.5797], ["Mg", 0.6643, 0.5076, 0.9863], ["O", 0.7529, 0.6035, 0.0929], ["Mg", 0.4882, 0.3441, 0.1962], ["Mg", 0.9182, 0.6379, 0.1292], ["O", 0.0446, 0.4682, 0.4879], ["Mg", 0.7278, 0.2708, 0.3471], ["Mg", 0.2363, 0.9643, 0.1523], ["O", 0.9742, 0.487, 0.0423], ["O", 0.5373, 0.7409, 0.1832], ["O", 0.894, 0.6981, 0.7651], ["O", 0.01, 0.2679, 0.9504], ["O", 0.2239, 0.8514, 0.8427], ["O", 0.4663, 0.0909, 0.4346], ["Mg", 0.323, 0.3187, 0.8377], ["Mg", 0.6112, 0.7469, 0.8412], ["Mg", 0.1585, 0.468, 0.6274], ["O", 0.0844, 0.5957, 0.6998], ["O", 0.6399, 0.5881, 0.3668], ["O", 0.7288, 0.1072, 0.3183], ["O", 0.5683, 0.4653, 0.1259], ["Mg", 0.4561, 0.5794, 0.8008], ["O", 0.7256, 0.8338, 0.9508], ["Mg", 0.8277, 0.2789, 0.6207], ["O", 0.4506, 0.4108, 0.7962], ["Mg", 0.7055, 0.0796, 0.7529], ["Mg", 0.1422, 0.7892, 0.988], ["Mg", 0.2938, 0.0231, 0.8612], ["O", 0.8511, 0.3181, 0.4567], ["Mg", 0.8864, 0.1078, 0.2645], ["Mg", 0.4594, 0.8811, 0.1278], ["O", 0.1225, 0.0733, 0.8215], ["Mg", 0.4704, 0.6001, 0.127], ["O", 0.5635, 0.3098, 0.3511], ["O", 0.2192, 0.6461, 0.3891], ["O", 0.572, 0.4955, 0.5972], ["O", 0.318, 0.5522, 0.1735], ["O", 0.0245, 0.1766, 0.3248], ["O", 0.5773, 0.994, 0.6605], ["O", 0.8211, 0.9593, 0.6494], ["Mg", 0.5337, 0.1403, 0.5868], ["O", 0.3175, 0.0237, 0.6774], ["Mg", 0.8699, 0.3244, 0.8634], ["Mg", 0.8698, 0.48, 0.4758], ["Mg", 0.2769, 0.1765, 0.6136], ["Mg", 0.6923, 0.7597, 0.1125], ["O", 0.666, 0.1124, 0.9242], ["O", 0.8713, 0.0181, 0.1118], ["O", 0.0833, 0.9216, 0.0819], ["Mg", 0.6298, 0.651, 0.5498], ["Mg", 0.3209, 0.0211, 0.3844], ["O", 0.4263, 0.6243, 0.965], ["Mg", 0.9625, 0.6642, 0.6115], ["O", 0.1849, 0.6349, 0.9157], ["O", 0.3138, 0.5578, 0.6625], ["Mg", 0.5455, 0.4617, 0.4285], ["O", 0.675, 0.2183, 0.6583], ["O", 0.9239, 0.2033, 0.7335], ["O", 0.3616, 0.1722, 0.907], ["Mg", 0.3954, 0.2627, 0.4174], ["Mg", 0.2887, 0.5366, 0.0001], ["O", 0.9884, 0.751, 0.462], ["Mg", 0.2691, 0.4532, 0.2963], ["O", 0.92, 0.9739, 0.3661], ["O", 0.2877, 0.8036, 0.1005], ["Mg", 0.0545, 0.5906, 0.3617], ["O", 0.8081, 0.6148, 0.5451], ["Y", 0.029, 0.0807, 0.9956], ["Mg", 0.1587, 0.7925, 0.4598], ["Y", 0.5471, 0.0938, 0.2636], ["Mg", 0.9197, 0.9048, 0.5177], ["Mg", 0.1765, 0.2176, 0.2646], ["Mg", 0.0821, 0.0554, 0.4302], ["Y", 0.6267, 0.3812, 0.7503], ["Mg", 0.9631, 0.039, 0.7259], ["O", 0.1989, 0.312, 0.7025], ["O", 0.0662, 0.685, 0.2201], ["Mg", 0.3633, 0.7858, 0.9309], ["Mg", 0.2354, 0.6898, 0.2175], ["O", 0.055, 0.9822, 0.5859], ["O", 0.096, 0.3819, 0.2441], ["O", 0.4508, 0.7519, 0.7824], ["Mg", 0.7074, 0.5074, 0.2249], ["O", 0.704, 0.8271, 0.4215], ["O", 0.9113, 0.9659, 0.8713], ["O", 0.979, 0.731, 0.9993], ["O", 0.5246, 0.2048, 0.1042], ["O", 0.2316, 0.1597, 0.4369], ["Mg", 0.8179, 0.8424, 0.7822]]}, "run_times": ["r²SCAN and HSE06 on the channel's crystal in our DFT code (4 atoms): 11 s on 16 vCPUs (Intel Xeon).", "melt, quench and vibrations of the glass with PET-MAD, 6 runs (127 atoms): 1,212 to 2,663 s each on 4 vCPUs (AMD EPYC, Intel Xeon).", "r²SCAN relaxation of the glass in our DFT code, 6 runs (127 atoms): 217 to 821 s each on 16 vCPUs (Intel Xeon).", "levels of the glass in our DFT code, once with HSE06 and twice with dielectric-dependent PBE0, 6 runs (127 atoms): 315 to 1,377 s each on 16 vCPUs (AMD EPYC, Intel Xeon).", "melt and quench of the insulator on the channel with PET-MAD, 10 runs (310 atoms): 1,360 to 2,900 s each on 16 vCPUs (AMD EPYC, Intel Xeon).", "r²SCAN relaxation of the stack in our DFT code, 10 runs (400 atoms): 349 to 576 s each on 16 vCPUs (AMD EPYC, Intel Xeon)."]}